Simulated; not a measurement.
{"film": "amorphous InGaZnO₄ of low density (5.24 g/cm³)", "defect": "one added H", "method": "Plane-wave PAW DFT in VASP 6.6.1, with the potentials In_d, Ga_d_GW, Zn, O and H, at 450 eV, in a periodic amorphous cell of about 72 metal atoms, made self-consistent at the one k-point (¼, ¼, ¼). Each run begins with a rough one in PBEsol, which in a charged cell gives a BRMIX warning, as it starts from neutral atoms. Every run is a single point at a structure that r²SCAN relaxed in our DFT code, in a cell that a learned potential had quenched. A defect's structure is a minimum from a search about one site. It needn't be the lowest there, nor its charge the stable one. The cell has one defect for about 100 O, and a uniform background cancels any charge. Its O are matched to the perfect film's by the least movement, which also names any vacant site, and a distance from the defect is from the nearest of that site and its H. r²SCAN and LAK are meta-GGAs, and HSE06 is a screened hybrid. A shift is a core electron's binding energy, as XPS sees it, less its element's mean in the perfect cell. An initial-state shift has no hole, and is that of the depth of r²SCAN's 1s level, for the metals too. A shift with the hole comes from the cost in total energy of taking an electron from one atom's O 1s, In 3d, Ga 2p or Zn 2p shell and out of the cell, while the valence electrons relax, without spin, and the atoms and the other core electrons are held. That cost less the 1s level's depth is set against its mean over eight O, or two atoms of that metal, drawn at random from the perfect cell, and the difference is added to the initial-state shift. A defect's cell is aligned with the perfect one on the levels of the half of the atoms that lie furthest from the defect. The atoms described are any hydroxyl's O, the nearest metal to any H on metal and, where electrons are trapped, the nearby metal or pair of metals whose spheres gain most s electrons in r²SCAN. Beside an H, those must also match the metals that hold the electrons in our DFT code. If that leaves no O or no metal, the most changed one is added, which is that within 4 Å whose 1s level the defect moves most, up or down. In, Ga and Zn count as bonded to O within 2.65, 2.35 and 2.5 Å, and to H within 2.45, 2.2 and 2.25, and H to O within 1.3.", "film's_making": "The film is modelled by 8 cubic, periodic and stoichiometric cells of 168 atoms, with no surface and no hydrogen of their own. A learned potential cooled each from a melt, at 10 K/ps from 1,900 to 700 K, in a swollen box that it then released, which left it less dense, with wider voids. r²SCAN relaxed the cells to zero pressure, though a cube keeps a shear stress of about 1 GPa, and aged them: it put a vacancy (neutral, and +2) or a proton at each O, or a hydride beside each metal atom, relaxed, undid that and relaxed again, and kept any form that was over 0.04 eV lower with no O–O or metal–metal bond. A wider search can still find lower ones. A sputtered or ALD film isn't made so, and its structure may differ.", "known_errors": "An initial-state shift can have the wrong sign beside a defect: in our first 450 or so defects, r²SCAN's hole added 0.4 to 1.0 eV at a hydroxyl, and took 0.3 to 1.0 eV from a metal with trapped electrons, 0.2 ± 0.1 from a hydride's metal and 0.1 ± 0.2 from an O beside a vacancy. Beside a charged defect that was alone, with no free carriers, the shifts would be roughly 0.2 eV higher for each positive charge and lower for each negative one, which can be 100% of them, and that isn't added. The few drawn atoms leave the zero of the shifts with a hole unsure by about 0.04 eV, or 8% of a shift of 0.5 eV. In five defects' cells, a cutoff of 600 eV or four k-points moved r²SCAN's shifts by at most 0.01 eV, or 2% of their mean size. Between gases, such shifts were within about 5% of those of PySCF with all electrons, though each metal had only two or three gases. No larger cell was tried, and no second code has repeated a film.", "lab_check": "Against hydroxyls' measured O 1s shifts in eight crystalline hydroxides and oxyhydroxides, r²SCAN's were 14% (0.16 eV) off on average, mostly too small, which passes our bar of 25%. LAK's and HSE06's were 12% off. In amorphous InGaZnO₄, ZnGa₂O₄ and ZnAl₂O₄, seven separations of O 1s from a metal's line, less the same in that metal's own oxide, were 92% (0.23 eV) off in r²SCAN, which misses that bar, though the sources themselves scatter by 0.1 to 0.3 eV. The shifts of metal–metal bonds in GaSe and InSe had the right sign and were 33% too small, but are too few for a test. No shift at a vacancy or a hydride was checked.", "series": "XPS shifts: added H atoms in amorphous InGaZnO₄ of low density (5.24 g/cm³)", "cell": {"name": "cell 7, site 163", "atoms_with_no_defect": "In24 Ga24 Zn24 O96", "side_Å": 13.43, "film's_density_g/cm³": 5.24}, "charge": "−1", "hydrogen_is": "a hydroxyl", "atoms_within_4_Å_of_the_defect_or_described_below,_by_their_numbers_in_this_cell,_xyz_in_Å": "H 168: 0.00 0.00 0.00; O 125: 0.73 -0.63 -0.06; Zn 61: 1.40 -0.57 -1.91; In 8: 0.05 -2.59 0.54; O 107: -1.12 -0.90 -2.32; O 79: 1.10 0.79 2.40; O 112: -1.11 2.45 0.67; In 21: 2.79 0.53 0.93; O 82: 0.78 1.36 -2.57; O 132: 2.04 2.36 0.17; O 166: -0.52 -1.78 2.53; O 165: -1.96 -2.50 0.02; O 75: -3.13 0.28 0.62; Ga 45: -0.97 0.89 -2.95; Ga 34: -0.27 -0.11 3.23; Ga 35: -2.44 1.63 1.60; In 0: 0.66 2.90 1.60; O 163: 3.21 -0.02 -1.20; O 88: -2.20 1.88 -2.06; Ga 29: -2.49 -1.99 -1.66; Zn 54: 1.44 2.96 -1.61; O 130: -1.95 0.71 3.13; Zn 70: -3.30 -1.57 1.28; Zn 56: -1.52 3.42 -1.04; O 126: 3.51 -1.42 1.21; In 6: 2.26 -4.29 1.18", "about_this_form": ["Its H is bonded as at charge +1, and metals nearby trap the two further electrons. Except in Ga-rich films with no In, such forms nearly always lie over their site's form at +1 in HSE06, even with the Fermi level at the conduction edge.", "The film doesn't go back once this defect is undone, so its changes include a lasting rearrangement."], "atoms": [{"line": "O 1s of atom 125", "is": "a hydroxyl's O", "neighbours_(and_how_many_O_each_metal_has)": "Zn at 1.97 Å (4 O), In at 2.16 Å (3 O), In at 2.55 Å (6 O); H at 0.968 Å", "from_the_defect_Å": 0.97, "in_the_perfect_film": "Zn at 1.87 Å (4 O), In at 2.00 Å (4 O), In at 2.16 Å (6 O)", "moved_from_there_Å": 0.22, "initial-state_shift_in_r²SCAN_eV": 0.98, "of_which_the_change_from_the_perfect_film_eV": 1.59, "shift_with_the_hole_eV": {"r²SCAN": 1.48, "LAK": 1.62, "HSE06": 1.47}}, {"line": "In 3d of atom 8", "is": "a metal with a share of the trapped electrons", "neighbours": "O at 2.08, 2.16 and 2.22 Å; nearest metal In at 2.86 Å", "from_the_defect_Å": 2.65, "in_the_perfect_film": "O at 2.00, 2.05, 2.06 and 2.14 Å; nearest metal Zn at 3.19 Å", "moved_from_there_Å": 0.46, "s_electrons_gained_in_r²SCAN": 0.14, "initial-state_shift_in_r²SCAN_eV": 0.72, "of_which_the_change_from_the_perfect_film_eV": 0.7, "shift_with_the_hole_eV": {"r²SCAN": 0.2, "LAK": 0.23, "HSE06": 0.22}}, {"line": "In 3d of atom 6", "is": "a metal with a share of the trapped electrons", "neighbours": "O at 2.06, 2.11 and 2.13 Å; nearest metal In at 2.86 Å", "from_the_defect_Å": 5.0, "in_the_perfect_film": "O at 2.02, 2.05, 2.09 and 2.09 Å; nearest metal Zn at 2.84 Å", "moved_from_there_Å": 0.61, "s_electrons_gained_in_r²SCAN": 0.06, "initial-state_shift_in_r²SCAN_eV": 0.43, "of_which_the_change_from_the_perfect_film_eV": 0.47, "shift_with_the_hole_eV": {"r²SCAN": -0.06, "LAK": -0.07, "HSE06": -0.07}}], "other_atoms_within_4_Å": {"columns": "the atom (and its neighbours), its distance from the defect in Å, its initial-state shift in r²SCAN, and the change in that from the perfect film, in eV", "rows": ["Zn 61 (4 O) 2.44 0.18 0.07", "O 107 (InGa2) 2.73 0.26 0.01", "O 79 (In3Ga) 2.76 0.18 -0.02", "O 112 (InGaZn) 2.77 0.15 0.19", "In 21 (6 O) 2.99 0.23 0.27", "O 82 (InGaZn2) 3.01 -0.13 -0.16", "O 132 (In2Zn) 3.12 -0.44 0.10", "O 166 (In2Ga) 3.14 0.42 -0.15", "O 165 (InGaZn) 3.18 0.11 -0.02", "O 75 (InGaZn) 3.20 -0.07 0.08", "Ga 45 (4 O) 3.23 -0.10 -0.06", "Ga 34 (4 O) 3.24 0.31 0.05", "Ga 35 (4 O) 3.34 0.06 0.12", "In 0 (5 O) 3.37 -0.15 0.10", "O 163 (In2GaZn) 3.42 0.35 -0.17", "O 88 (InGaZn) 3.55 0.10 0.04", "Ga 29 (4 O) 3.59 0.17 0.09", "Zn 54 (4 O) 3.66 0.15 0.08", "O 130 (Ga3) 3.75 0.69 0.04", "Zn 70 (4 O) 3.87 -0.04 0.12", "Zn 56 (4 O) 3.88 0.16 0.26", "O 126 (In3) 3.97 -0.32 -0.32"]}, "initial-state_shifts_in_r²SCAN_of_the_cell's_95_O_other_than_a_hydroxyl's": {"mean_change_from_the_perfect_film_of_the_12_within_4_Å_eV": -0.03, "greatest_eV": {"here": 0.95, "at_the_same_sites_in_the_perfect_film": 0.86}, "number_over_+0.8_eV": {"here": 1, "at_the_same_sites_in_the_perfect_film": 1}}, "rough_addition_to_the_shifts_beside_the_defect_if_it_were_alone,_with_no_background_or_free_carriers,_as_a_point_charge_in_the_film's_calculated_static_permittivity_eV": -0.26, "mean_seconds_for_one_hole_on_16_vCPUs,_with_the_last_two_starting_from_r²SCAN's_orbitals": {"the start in PBEsol": 352, "r²SCAN": 590, "LAK": 673, "HSE06": 3215}, "run_times": ["r²SCAN ground state, with core levels and field gradients, in VASP, 2 runs (168 to 169 atoms): 525 to 822 s each on 16 vCPUs (AMD EPYC, Intel Xeon).", "single points with a core hole in r²SCAN, then LAK, then HSE06, in VASP, 3 runs (169 atoms): 4,300 to 5,295 s each on 16 vCPUs (AMD EPYC, Intel Xeon).", "LAK ground state, with core levels and field gradients, in VASP (169 atoms): 821 s on 16 vCPUs (AMD EPYC).", "HSE06 ground state, with core levels and field gradients, in VASP (169 atoms): 3,904 s on 16 vCPUs (AMD EPYC)."]}